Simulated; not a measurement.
{"formula": "Sr2PdPt", "space_group": "P2_1/m", "property": "plasma frequency and Fermi velocity", "method": {"name": "r²SCAN", "program": "The DFT code and BoltzTraP2 26.3.1", "known_error": "In our tests on 28 metals, its plasma frequencies missed the measured ones by 13% in the median and were mostly too high, most of all in the magnets Fe and FeSn, at 1.7 and 2.6 times the measured."}, "notes": ["BoltzTraP2 interpolated the bands from 15498 irreducible k-points. The sums over the Fermi surface are at 300 K, without spin–orbit coupling. The plasma frequency is Drude's, unscreened. All electrons are taken to have one mean free path λ, which isn't calculated. Correlations that make electrons heavier are left out."], "values": {"plasma_frequency_eV": 1.79, "rms_fermi_velocity_1e5_m_per_s": 4.15, "resistivity_times_mean_free_path_1e-16_ohm_m2": 74.8, "lowest_plasma_frequency_eV": 1.48, "highest_plasma_frequency_eV": 2.15, "resistivity_times_mean_free_path_along_best_axis_1e-16_ohm_m2": 49.0, "resistivity_times_mean_free_path_along_worst_axis_1e-16_ohm_m2": 116}, "structure": {"cell": {"a": 5.987, "b": 4.504, "c": 8.462, "beta": 110.72}, "sites": [["Sr", "2e", 0.2182, 0.25, 0.433], ["Sr", "2e", 0.2228, 0.25, 0.9273], ["Pd", "2e", 0.6436, 0.25, 0.7852], ["Pt", "2e", 0.6426, 0.25, 0.2858]], "relaxed_in": "r²SCAN", "starting_structure": "a calculated one from the Alexandria database"}, "ground_state": {"method": "r²SCAN", "program": "dft", "energy_above_hull_meV_per_atom": 7, "magnetic_order": "none"}, "notes_on_the_results": {"notes": ["The plasma frequency is 2.15 eV along b, 1.67 at 4° from the normal to the bc plane and 1.48 at 4° from c, with a root mean square of 1.79. On their own k-mesh, these sums have 0.19 states per eV and atom at the Fermi level.", "The resistivity times λ is 49.0 × 10⁻¹⁶ Ω m² along b, 90.3 normal to the bc plane and 116 along c, with a harmonic mean of 74.8."]}, "run_times": {"this_property": ["r²SCAN single point with band energies, 25 runs (8 atoms, 240 k-points): from 11 s (bands at 108 k-points) to 47 s (bands at 1,409 k-points) on 16 vCPUs (AMD EPYC), summing to 11 min.", "BoltzTraP2, band interpolation and Boltzmann transport, 4 runs (8 atoms, 4 bands): from 3 s (108 irreducible k-points) to 23 s (2,050 irreducible k-points) on 4 vCPUs (AMD EPYC), summing to 36 s.", "BoltzTraP2, band interpolation and Boltzmann transport, 2 runs (8 atoms, 4 bands): 68 s (5,488 irreducible k-points) and 15 min (15,498 irreducible k-points) on 32 vCPUs.", "Together these used 12 vCPU-hours."]}}